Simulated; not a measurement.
{"formula": "NbRhGa2", "space_group": "P4/mmm", "property": "Bader charges", "method": {"name": "r²SCAN, with Bader's analysis of the density", "program": "our DFT code", "known_error": "In our tests on over 100 crystals, our DFT code's and VASP's mean charges of an element differed by 0.01 e in the median, and by about 0.3 e at most, in perchlorates, where our DFT code's match a calculation with all the electrons."}, "notes": ["A Bader charge is not an oxidation state: in a salt it's usually smaller, and in an alloy it also counts how the atoms share the space.", "Our own script averages the atoms' charges, and gives any maximum of the density on a bond between two like atoms of a non-metal or metalloid to those atoms.", "Electrons between the atoms, as in an electride, count as an atom's unless the density has a maximum there."], "values": {"mean_charges_e": {"Nb": 0.61, "Rh": -0.77, "Ga": 0.08}, "mean_basin_volumes_Å3": {"Nb": 16.1, "Rh": 16.7, "Ga": 13.4}}, "structure": {"cell": {"a": 2.964, "c": 6.8}, "sites": [["Nb", "1a", 0, 0, 0], ["Rh", "1b", 0, 0, 0.5], ["Ga", "2h", 0.5, 0.5, 0.2778]], "relaxed_in": "r²SCAN", "starting_structure": "a calculated one from the Alexandria database"}, "ground_state": {"method": "r²SCAN", "program": "our DFT code", "energy_above_hull_meV_per_atom": 72, "magnetic_order": "none"}, "run_times": {"this_property": ["Our DFT code, r²SCAN single point with Bader charges (4 atoms, 3,388 k-points): 24 s on 4 vCPUs (AMD EPYC)."]}}